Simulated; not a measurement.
{"formula": "ScPt4Al3", "space_group": "R-3m", "property": "Bader charges", "method": {"name": "r²SCAN, with Bader's analysis of the density", "program": "our DFT code", "known_error": "In our tests on over 100 crystals, our DFT code's and VASP's mean charges of an element differed by 0.01 e in the median, and by about 0.3 e at most, in perchlorates, where our DFT code's match a calculation with all the electrons."}, "notes": ["Sites are numbered by element in the order of the structure's list, and are given only where an element's atoms differ by 0.05 e or more.", "A Bader charge is not an oxidation state: in a salt it's usually smaller, and in an alloy it also counts how the atoms share the space.", "Our own script averages the atoms' charges, and gives any maximum of the density on a bond between two like atoms of a non-metal or metalloid to those atoms.", "Electrons between the atoms, as in an electride, count as an atom's unless the density has a maximum there.", "The values leave out spin–orbit coupling."], "structure": {"cell": {"a": 4.276, "c": 23.724}, "sites": [["Sc", "3a", 0, 0, 0], ["Pt", "6c", 0, 0, 0.1321], ["Pt", "6c", 0, 0, 0.3966], ["Al", "3b", 0, 0, 0.5], ["Al", "6c", 0, 0, 0.2495]], "relaxed_in": "r²SCAN", "starting_structure": "a calculated one from the Alexandria database"}, "values": {"mean_charges_e": {"Sc": 1.72, "Pt": -2.03, "Al": 2.13}, "charges_of_unlike_sites_e": {"Pt1": -1.66, "Pt2": -2.39, "Al1": 2.25, "Al2": 2.07}, "mean_basin_volumes_Å3": {"Sc": 10.5, "Pt": 24.7, "Al": 5.3}}, "ground_state": {"method": "r²SCAN", "program": "our DFT code", "energy_above_hull_meV_per_atom": 90, "magnetic_order": "none"}, "run_times": {"this_property": ["Our DFT code, r²SCAN single point with Bader charges (8 atoms, 864 k-points): 17 s on 4 vCPUs (AMD EPYC)."]}}